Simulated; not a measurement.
{"formula": "PbO", "space_group": "Pnma", "property": "refractive index and optical absorption", "method": {"name": "r²SCAN+rVV10 by independent particles, moved to HSE06's gap, without excitons, local fields, phonons or spin–orbit coupling", "program": "dft", "known_error": "In our tests on 54 crystals with direct gaps over 1.2 eV, it missed the refractive index measured below the gap by 3% on average, while Abbe numbers were about a quarter too high, and absorption near the edge was often only half the measured."}, "notes": ["Local fields would lower the index and the absorption most for light polarised perpendicular to its layers. In our tests on four layered semiconductors, that index less the one within the layers was 0.2 to 0.6 too high, so a large birefringence may be half the real one, and a small one many times too small or of the wrong sign. If p, d or f levels of Pb form a band edge, spin–orbit coupling mixes them, which can shrink the spread between polarisations.", "The onsets share the error of HSE06's gap. In our tests on 150 semiconductors to which it gave 1 to 4 eV, HSE06 missed the measured gap by 0.3 eV on average, and was up to about 1 eV too narrow in ionic ones.", "Coordinates of k are in the reciprocal axes of the conventional cell.", "The remaining notes are on the crystal's structure and ground state.", "The gap in r²SCAN+rVV10 is typically 20 to 30% too narrow, by our tests.", "With spin–orbit coupling a gap in r²SCAN+rVV10 is usually too narrow, so it needn't be nearer the real one than the gap without."], "caution": "Some of these results are doubtful; see the notes after them.", "structure": {"cell": {"a": 12.053, "b": 3.495, "c": 3.567}, "sites": [["Pb", "4c", 0.1353, 0.25, 0.2416], ["O", "4c", 0.3175, 0.25, 0.1539]], "relaxed_in": "r²SCAN+rVV10", "starting_structure": "a calculated one from the Open Quantum Materials Database"}, "values": {"refractive_index_at_long_wavelengths": 2.54, "electronic_permittivity": 6.46, "refractive_index_at_589_nm": 2.74, "refractive_index_at_589_nm_by_polarisation": {"along a": 2.62, "along b": 2.82, "along c": 2.78}, "birefringence_at_long_wavelengths": 0.141, "birefringence_at_589_nm": 0.204, "abbe_number": null, "onset_of_direct_absorption_at_1_per_μm_eV": 2.82, "onset_above_band_gap_eV": 0.28, "onset_of_direct_absorption_at_10_per_μm_eV": 3.17, "direct_absorption_at_589_nm_per_μm": 0, "efficiency_of_an_ideal_solar_cell_0.5_μm_thick_by_direct_absorption_percent": 5.9}, "measured": ["Measured on PbO (litharge, P4/nmm): refractive index 2.61.", "Measured on PbO (P4/nmm): refractive index 2.665 (at 671 nm, in the basal plane).", "Measured on PbO (litharge, tetragonal): refractive index 2.535 (at 671 nm, along c, lithium light).", "Measured on PbO (phase not stated): refractive index 2.6 (at 589 nm).", "Measured on PbO (litharge, tetragonal): refractive index 2.665 (at 671 nm, in the basal plane, lithium light).", "Measured on PbO (phase not stated): refractive index 2.61.", "Measured on PbO (litharge, P4/nmm): refractive index 2.535 (at 671 nm, along c, lithium line).", "Measured on PbO (massicot, Pbcm): size of the birefringence 0.2 (at 671 nm, greatest minus least index, Li light).", "Measured on PbO (phase not stated): size of the birefringence 0.13."], "ground_state": {"method": "r²SCAN+rVV10", "program": "dft", "energy_above_hull_meV_per_atom": 35, "magnetic_order": "none"}, "notes_on_the_results": {"notes": ["Every transition is moved up by 0.51 eV, which makes the least direct gap 2.81 eV, as in HSE06. The band gap in HSE06 is 2.55 eV, and without phonons nothing is absorbed between the two.", "The transition across r²SCAN+rVV10's least direct gap, at a point near k = (0, 0, 0.38), is allowed: its Kane energy 2|p|²/m is 2.87 eV, as a mean over polarisations (0.00 along a, 0.00 along b and 8.6 along c).", "Some polarisation reaches 1 per μm at 2.81 eV, and at 3.11 eV all of them do, a spread of 0.30 eV. By axis, it is first reached at 3.11 eV along a, 2.88 eV along b and 2.81 eV along c.", "Up to 10 eV, the mean ε₂, smoothed, has peaks of 10 at 4.7 eV and 6.5 at 7.1 eV.", "The mean index rises by 0.2004 from 656 to 486 nm, for an Abbe number of 8.7, which doesn't count, since with phonons the crystal would absorb some of that light across its indirect gap.", "Sunlight (AM1.5G) offers 5.6 mA/cm² above the band gap of 2.55 eV, of which a film 500 nm thick on a mirror, with no reflection at its front, absorbs 2.9 by direct transitions. With only the radiative loss of a perfect absorber with that gap, a film's efficiency would be 5.9%.", "Spin–orbit coupling, which is left out, narrows the least direct gap by 0.12 eV, and may move the onsets by as much.", "The remaining notes are on the crystal's structure and ground state.", "The crystal lies 35 meV per atom above another structure of this formula, a measured one (COD 9012701) in space group P4/nmm."]}, "run_times": {"this_property": ["HSE06 single point with band energies (8 atoms, 96 k-points, bands at 6 k-points): 22 s on 16 vCPUs (AMD EPYC).", "r²SCAN+rVV10 single point with independent-particle optics, 2 runs (8 atoms, 112 k-points): 12 s (1 k-point for the optics, 14 empty bands) and 2.0 min (30 empty bands) on 4 vCPUs (AMD EPYC).", "Together these used 15 vCPU-minutes."]}}